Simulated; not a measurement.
{"formula": "La12Ru6Bi", "space_group": "Im-3", "property": "optical response and colour of a metal", "method": {"name": "r²SCAN", "program": "dft", "known_error": "In our tests on 21 metals, its reflectance near 633 nm missed the measured one by 4 percentage points in the median, but by 19 to 28 in copper, TiN and AuAl₂, and in an earlier test by 38 in VN."}, "notes": ["The spectrum is that of independent particles, without local fields or spin–orbit coupling. The free electrons' damping isn't calculated, but taken as 0.1 eV. The transitions between bands are smeared by 0.1 eV, and their lifetimes, which would smooth peaks and dips, are left out.", "A reflectance is a flat surface's at normal incidence, and the colour is that of its mirror reflection in daylight. They and ε are means over polarisations. The film is free-standing and has that mean ε, and the sunlight is AM1.5G. The sphere is far smaller than the wavelength, and a value for a range is a mean over photon energy.", "r²SCAN misplaces the f levels of La, so the transitions from or to them are unreliable.", "The lowest plasmon is taken as the first energy at which ε₁ rises through zero with an ε₂ under 2, or under 5 if that zero is sharp. The strongest peak of energy loss can lie far higher. Over 8 eV ε₁ often grazes zero, so the plasmon can be many eV wide, and another zero could have counted. Its energy hasn't been tested against measurement."], "values": {"unscreened_plasma_energy_of_free_electrons_eV": 2.09, "lowest_plasmon_eV": 10.7, "interband_onset_eV": null, "reflectance_percent": {"450 nm": 55, "550 nm": 54, "633 nm": 57, "650 nm": 58}, "permittivity_at_633_nm": {"ε1": -1.7, "ε2": 22}, "interband_ε2": {"0.5 eV": 35, "0.75 eV": 36, "1 eV": 38, "1.25 eV": 38, "1.5 eV": 29, "2 eV": 21, "3 eV": 16, "5 eV": 7.1}, "plasmonic_quality_−ε1/ε2_at_633_nm": 0.08, "colour_CIELAB": {"L*": 79, "a*": 1, "b*": 0, "C*": 1}, "sunlight_absorbed_by_an_opaque_piece_percent": 42, "daylight_through_a_10_nm_film_percent": 21, "absorption_of_a_small_sphere_in_water_um2_per_um3": {"400 to 700 nm": 14, "700 to 1350 nm": 4.2}, "mean_interband_ε2_from_800_to_2500_nm": 36}, "structure": {"cell": {"a": 10.355}, "sites": [["La", "24g", 0, 0.196, 0.3131], ["Ru", "12e", 0.1316, 0, 0.5], ["Bi", "2a", 0, 0, 0]], "relaxed_in": "r²SCAN", "starting_structure": "a calculated one from the Alexandria database"}, "ground_state": {"method": "r²SCAN", "program": "dft", "energy_above_hull_meV_per_atom": 92, "magnetic_order": "none"}, "notes_on_the_results": {"notes": ["The mean ε₁ first rises through zero at 0.55 eV, but with an ε₂ of 36 that is too damped to count as a plasmon. The lowest zero that is sharp, or has little loss, is the plasmon at 10.70 eV.", "The mean ε₂ of the transitions between bands is already over 1 at 0.3 eV, the lowest energy that is looked at, so no onset is given. A clear window, in which it stays under 1 just above the plasmon, is looked for only where the plasmon lies under 5 eV.", "The absorption of a small sphere of it in water has no strong, clear peak between 0.5 and 5 eV, but rises to 76 μm² per μm³ by 5 eV. The sphere's plasmon needs ε₁ near −3.5 and a small ε₂."]}, "run_times": {"this_property": ["r²SCAN single point with independent-particle optics (19 atoms, 5×5×5 k-mesh, 446 bands, k·p interpolation between the k-points): 5.7 min on 4 vCPUs (Intel Xeon)."]}}